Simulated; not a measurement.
{"formula": "PbMg6O8", "space_group": "Fm-3m", "property": "refractive index and optical absorption", "method": {"name": "r²SCAN by independent particles, moved to HSE06's gap, without excitons, local fields, phonons or spin–orbit coupling", "program": "dft", "known_error": "In our tests on 54 crystals with direct gaps over 1.2 eV, it missed the refractive index measured below the gap by 3% on average, while Abbe numbers were about a quarter too high, and absorption near the edge was often only half the measured."}, "notes": ["If p, d or f levels of Pb form a band edge, spin–orbit coupling mixes them, which can brighten a weak or forbidden transition, though not one that parity forbids.", "The onsets share the error of HSE06's gap. In our tests on 150 semiconductors to which it gave 1 to 4 eV, HSE06 missed the measured gap by 0.3 eV on average, and was up to about 1 eV too narrow in ionic ones.", "The remaining notes are on the crystal's structure and ground state.", "The gap in r²SCAN is typically 20 to 30% too narrow, by our tests."], "values": {"refractive_index_at_long_wavelengths": 1.81, "electronic_permittivity": 3.28, "refractive_index_at_589_nm": 1.84, "abbe_number": 37, "onset_of_direct_absorption_at_1_per_μm_eV": 4.53, "onset_above_band_gap_eV": 0.71, "onset_of_direct_absorption_at_10_per_μm_eV": 5.03, "direct_absorption_at_589_nm_per_μm": 0, "efficiency_of_an_ideal_solar_cell_0.5_μm_thick_by_direct_absorption_percent": 0.0}, "structure": {"cell": {"a": 8.615}, "sites": [["Mg", "24d", 0, 0.25, 0.25], ["Pb", "4a", 0, 0, 0], ["O", "8c", 0.25, 0.25, 0.25], ["O", "24e", 0.247, 0, 0]], "relaxed_in": "r²SCAN", "starting_structure": "a guess, made by putting other elements into a known structure and scaling its cell"}, "ground_state": {"method": "r²SCAN", "program": "dft", "energy_above_hull_meV_per_atom": 121, "magnetic_order": "none"}, "notes_on_the_results": {"notes": ["Every transition is moved up by 0.91 eV, which makes the least direct gap 3.83 eV, as in HSE06. That is also its band gap.", "The transition across r²SCAN's least direct gap, at Γ, is forbidden or nearly so: its Kane energy 2|p|²/m is under 0.01 eV. The first transition at that point whose mean Kane energy is 1 eV or more lies 0.71 eV higher.", "Direct absorption that is under 1 per μm, but can still matter in a thick piece, begins at the least direct gap of 3.83 eV.", "Up to 11 eV, the mean ε₂, smoothed by 0.1 eV, has peaks of 2.1 at 6.3 eV, 1.8 at 7.0 eV and 4.5 at 9.8 eV."]}, "run_times": {"this_property": ["HSE06 single point (15 atoms, 4×4×4 k-mesh): 12 s on 16 vCPUs (Intel Xeon).", "r²SCAN single point with independent-particle optics (15 atoms, 5×5×5 k-mesh, 100 bands, k·p interpolation between the k-points): 49 s on 4 vCPUs (Intel Xeon).", "r²SCAN single point with independent-particle optics (15 atoms, 5×5×5 k-mesh, 1 k-point for the optics, 23 empty bands): 8 s on 4 vCPUs (Intel Xeon).", "Together these used 7.0 vCPU-minutes."]}}